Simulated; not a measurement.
{"formula": "TeSe2", "space_group": "R-3m", "property": "orbital make-up of the electronic states", "method": {"name": "r²SCAN+rVV10, with Löwdin's projections of the states", "program": "our DFT code", "known_error": "In our tests on 61 crystals, our DFT code and VASP agreed within 0.05 eV on a centre and 1 point on a share nine times in ten, but another choice of orbitals often changes a share by 10 to 60% of itself, and typically moves a centre by 0.1 eV, or by 0.3 for an early metal's d and 0.7 for a metal's p."}, "notes": ["Our DFT code projects the states on free atoms' orbitals, made orthogonal by Löwdin's method, and our own script averages over energy, so counts and shares are approximate.", "A shell's centre is the mean energy of the middle 80% of its filled states, over all its element's atoms, and its marks are the means around their 10% and 90% points. Its count includes its share of the bonds, so a formally empty shell has one too.", "Energies are from the valence-band top, and states are counted down to −17 eV. A shell may have gaps between its marks, so its centre is a mean and needn't be a level. Weight in a distant band can pull a mark far out, and the centre too.", "The shares of the highest filled and the lowest empty state are means over any states that are degenerate with them. Those within 0.3 eV can differ, since a flatter band nearby can outweigh that state.", "The rest of the states lies in shells that aren't named, such as most elements' outer s, or in no orbital, as between the atoms.", "These states are calculated without spin–orbit coupling, which would split Se 4p and Te 5p, and could mix or swap the make-up of the band edges.", "The remaining notes are on the crystal's structure and ground state.", "The ground state's two gaps alone don't show whether spin–orbit coupling has inverted the bands.", "With spin–orbit coupling a gap in r²SCAN+rVV10 is usually too narrow, unless the bands are inverted, so it needn't be nearer the real one than the gap without."], "caution": "The crystal's structure or ground state is in some doubt; see the notes after the results.", "values": {"filled_shells": {"Te 5s": {"electrons_per_atom": 2.0, "centre_eV": -11.48, "lower_mark_eV": -14.9, "upper_mark_eV": -3.1}, "Te 5p": {"electrons_per_atom": 3.2, "centre_eV": null, "lower_mark_eV": null, "upper_mark_eV": -3.0}, "Se 4p": {"electrons_per_atom": 4.4, "centre_eV": -2.56, "lower_mark_eV": -5.8, "upper_mark_eV": -0.7}}, "shares_within_0.3_eV_of_the_valence_band_top_percent": {"Se 4p": 84, "Te 5s": 12, "Te 5p": 2, "the rest": 2}, "shares_within_0.3_eV_of_the_conduction_band_bottom_percent": {"Te 5p": 51, "Se 4p": 32, "Te 5s": 1, "the rest": 16}, "shares_of_the_highest_filled_state_percent": {"Se 4p": 80, "Te 5s": 15, "the rest": 5}, "shares_of_the_lowest_empty_state_percent": {"Te 5p": 62, "Se 4p": 18, "the rest": 19}}, "structure": {"cell": {"a": 3.937, "c": 18.792}, "sites": [["Te", "3a", 0, 0, 0], ["Se", "6c", 0, 0, 0.2448]], "relaxed_in": "r²SCAN+rVV10", "starting_structure": "a calculated one from the Open Quantum Materials Database"}, "ground_state": {"method": "r²SCAN+rVV10", "program": "our DFT code", "energy_above_hull_meV_per_atom": 19, "magnetic_order": "none"}, "notes_on_the_results": {"notes": ["Part of Te 5p lies far down, among the s bands, which pull its lower mark down to −10.4 eV, and can pull its centre too, which comes out at −4.81 eV, so neither is given as a value.", "The remaining notes are on the crystal's structure and ground state.", "The crystal's relaxation began in space group C2/m with 3 atoms in the primitive cell, and ended within 0.03 Å of the higher symmetry of space group R-3m.", "The crystal lies 19 meV per atom above another structure of this formula, one from the Materials Project in space group C2, whose strongest bonds, judged by their lengths, form chains.", "In r²SCAN+rVV10, a gap as narrow as this crystal's is often half the real one, or less."]}, "run_times": {"this_property": ["Our DFT code, r²SCAN+rVV10 single point with density of states (3 atoms, 9×9×9 k-mesh, 17×17×17 k-mesh for the density of states): 8 s on 16 vCPUs (AMD EPYC)."]}}